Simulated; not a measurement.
{"formula": "Ru2Si", "space_group": "Pnma", "property": "surface energy and work function", "of": {"face": "(1 0 0)", "termination": "Ru, with Ru at 0.80 Å and Si at 0.98 Å beneath it as cut"}, "method": {"name": "r²SCAN on a slab", "program": "dft", "known_error": "In our r²SCAN tests, work functions were 0.2 eV too low on average and up to 0.7 (37 faces of 16 crystals), and five elements' mean surface energies within 21% of measurement; compounds' are untested."}, "notes": ["The surface stress is rough: in our test on one face of a metal, it went from 0.8 to 1.9 N/m with the mesh and the thickness.", "The cut parts a slightly buckled plane of atoms, and a face that ends in the whole plane can have very different values.", "The cut breaks 33.8 Ru–Ru (2.69 to 2.83 Å) and 27.0 Ru–Si (2.45 to 2.82 Å) bonds per nm², for the two new faces together.", "The slab is bare and stoichiometric. A learned potential (PET-OMat) chose its cut and starting positions, from which r²SCAN relaxed it. A reconstruction may have been missed, and no other thickness was tried."], "structure": {"cell": {"a": 5.263, "b": 4.004, "c": 7.394}, "sites": [["Ru", "4c", 0.0142, 0.25, 0.2124], ["Ru", "4c", 0.1671, 0.25, 0.5651], ["Si", "4c", 0.2003, 0.25, 0.9021]], "relaxed_in": "r²SCAN", "starting_structure": "a calculated one from the Materials Project", "slab": {"atoms": 24, "thickness_A": 10.5, "surface_cell": {"a": 4.0, "b": 7.39, "gamma": 90.0}}}, "values": {"surface_energy_J_per_m2": 2.65, "work_function_eV": 4.43, "tensile_surface_stress_averaged_over_directions_N_per_m": 1.2, "outer_atoms_move_out_from_slab_middle_A": {"Ru": -0.38}}, "ground_state": {"method": "r²SCAN", "program": "dft", "energy_above_hull_meV_per_atom": 39, "magnetic_order": "none"}, "notes_on_the_results": {"notes": ["Another cut of this face gives 2.7 J/m²."]}, "run_times": {"this_property": ["The learned potential PET-OMat, first guess at the structure, which DFT may not use (12 atoms): 8 s on 4 vCPUs (Intel Xeon).", "The learned potential PET-OMat, screening and relaxations of candidate slabs, 3 runs (at most 112 atoms): from 37 s (1 face) to 2.1 min (14 faces) on 16 vCPUs, summing to 3.6 min.", "r²SCAN relaxation in a fixed cell, 4 runs (cell with vacuum): from 2.0 min (24 atoms, 63 k-points, 5 steps) to 9.7 min (60 atoms, 20 k-points, 10 steps) on 16 vCPUs, summing to 17 min.", "r²SCAN single point, 6 runs: from 26 s (24 atoms, 112 k-points, cell with vacuum) to 3.9 min (60 atoms, 48 k-points, cell with vacuum) on 16 vCPUs, summing to 6.5 min.", "r²SCAN single point (12 atoms, 1,386 k-points): 40 s on 4 vCPUs (AMD EPYC).", "Together these used 7.3 vCPU-hours.", "These runs were for 4 cuts of its faces together."]}}